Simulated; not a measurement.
{"formula": "Na3Pu3SnSe8", "space_group": "R-3m", "property": "orbital make-up of the electronic states", "method": {"name": "r²SCAN+rVV10, with Löwdin's projections of the states", "program": "our DFT code", "known_error": "In our tests on 61 crystals, our DFT code and VASP agreed within 0.05 eV on a centre and 1 point on a share nine times in ten, but another choice of orbitals often changes a share by 10 to 60% of itself, and typically moves a centre by 0.1 eV, or by 0.3 for an early metal's d and 0.7 for a metal's p."}, "notes": ["Our DFT code projects the states on free atoms' orbitals, made orthogonal by Löwdin's method, and our own script averages over energy, so counts and shares are approximate.", "A shell's centre is the mean energy of the middle 80% of its filled states, over all its element's atoms, and its marks are the means around their 10% and 90% points. Its count includes its share of the bonds, so a formally empty shell has one too.", "Energies are from the Fermi level, and states are counted down to −12 eV, or −17 for Pu 6d, Sn 5s, Sn 5p and Se 4p. A shell may have gaps between its marks, so its centre is a mean and needn't be a level. Weight in a distant band can pull a mark far out, and the centre too.", "In reality the 5f states of Pu are much changed by spin–orbit coupling and by correlation, which are left out, so their figures are only a rough guide.", "Densities of states are of both spins, and are converged to about 5%, except beside narrow peaks and in dips. Those at the Fermi level are averaged over about 0.1 eV, so beside a steep edge they take in its tail.", "The rest of the states lies in shells that aren't named, such as most elements' outer s, or in no orbital, as between the atoms. Most metals' empty p shells aren't projected on, so their neighbours' counts and shares take in part of that weight.", "The d shell of Pu is wide enough to take in part of the neighbours' states, so its weight in the filled states and at the Fermi level can be too high.", "These states are calculated without spin–orbit coupling, which would split Se 4p and Sn 5p.", "The remaining notes are on the crystal's structure and ground state.", "A partly filled 5f shell has several states in r²SCAN, and a calculation can end in one that is up to 0.1 eV per atom above the lowest, with another gap and another ranking of the magnetic orders.", "r²SCAN puts the filled 5f levels of plutonium too high and the empty ones too low, which can close a gap, and then makes its magnetic order unreliable.", "r²SCAN+rVV10 can give a metal moments that are too large, or that the real one lacks, and can choose the wrong order."], "caution": "The crystal's structure or ground state is in some doubt; see the notes after the results.", "values": {"filled_shells": {"Pu 6d": {"electrons_per_atom": 2.0, "centre_eV": null, "lower_mark_eV": null, "upper_mark_eV": -1.8}, "Pu 5f": {"electrons_per_atom": 5.3, "centre_eV": -0.96, "lower_mark_eV": -2.2, "upper_mark_eV": -0.1}, "Sn 5s": {"electrons_per_atom": 1.3, "centre_eV": -7.49, "lower_mark_eV": -12.2, "upper_mark_eV": -3.4}, "Sn 5p": {"electrons_per_atom": 1.9, "centre_eV": null, "lower_mark_eV": null, "upper_mark_eV": -2.9}, "Se 4p": {"electrons_per_atom": 4.6, "centre_eV": -2.57, "lower_mark_eV": -4.0, "upper_mark_eV": -1.5}}, "states_at_the_fermi_level_per_eV_per_atom": null, "mean_states_per_eV_per_atom_in_ranges_from_the_fermi_level": {"−1.5 to 0 eV": 0.74, "−0.3 to 0 eV": 0.66, "0 to 0.3 eV": 0.13, "0 to 1.5 eV": 0.36}, "shares_at_the_fermi_level_percent": {"Pu 5f": 86, "Se 4p": 6, "Pu 6d": 3, "Sn 5s": 3, "the rest": 1}, "states_at_the_fermi_level_per_eV_per_atom_of_its_element": null}, "structure": {"cell": {"a": 8.333, "c": 20.493}, "sites": [["Na", "9d", 0.5, 0, 0.5], ["Pu", "9e", 0.5, 0, 0], ["Sn", "3a", 0, 0, 0], ["Se", "6c", 0, 0, 0.2541], ["Se", "18h", 0.1593, 0.8407, 0.0758]], "relaxed_in": "r²SCAN+rVV10", "starting_structure": "a calculated one from the Alexandria database"}, "ground_state": {"method": "r²SCAN+rVV10", "program": "our DFT code", "energy_above_hull_meV_per_atom": 25, "magnetic_order": "ferromagnetic", "kind_of_order_is_decided_in_this_method": false}, "notes_on_the_results": {"notes": ["Part of Pu 6d lies far down, among the s bands, which pull its lower mark down to −12.8 eV, and can pull its centre too, which comes out at −4.63 eV, so neither is given as a value.", "Part of Sn 5p lies far down, among the s bands, which pull its lower mark down to −12.8 eV, and can pull its centre too, which comes out at −5.26 eV, so neither is given as a value.", "No value is given for the states at the Fermi level, since the states vary too steeply with energy there for an average to describe them.", "Within 1.5 eV of the Fermi level the density of states, per eV and atom and averaged over about 0.1 eV, is highest (1.41) at −1.10 eV. It stays above half of that from −1.23 to −0.78 eV. Unaveraged, it is under 0.002, as in a gap or a very light band, from about +1.20 to +1.50 eV.", "The remaining notes are on the crystal's structure and ground state.", "The ground state's moments on plutonium are the spins alone, without the orbital moments that spin–orbit coupling brings. The real moments on plutonium, and their order, may be quite different, or they may vanish.", "The magnetic order is undecided, since the lowest states are too close to rank with confidence."]}, "run_times": {"this_property": ["Our DFT code, r²SCAN+rVV10 single point with density of states (15 atoms, 5×5×5 k-mesh, 10×10×10 k-mesh for the density of states, spin-polarised): 2.5 min on 16 vCPUs (Intel Xeon)."]}}